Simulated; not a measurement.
{"formula": "YAl", "space_group": "Cmcm", "property": "a calculation that gave no result", "of": {"calculation": "magnetocrystalline anisotropy", "settings": {"functional": "r2SCAN", "self-consistent": false}}, "method": {"name": "magnetocrystalline anisotropy, for the crystal as relaxed in r²SCAN", "program": "dft"}, "caution": "The crystal's structure or ground state is in some doubt; see the notes after the results.", "structure": {"cell": {"a": 4.372, "b": 11.16, "c": 4.193}, "sites": [["Y", "4c", 0, 0.1407, 0.25], ["Al", "4c", 0, 0.4287, 0.25]], "relaxed_in": "r²SCAN", "starting_structure": "a calculated one from the Materials Project"}, "ground_state": {"method": "r²SCAN", "program": "dft", "energy_above_hull_meV_per_atom": 9, "magnetic_order": "ferromagnetic"}, "notes_on_the_results": {"notes": ["The anisotropy is not settled, since the spins' response to spin–orbit coupling could not be solved.", "The remaining notes are on the crystal's structure and ground state.", "The crystal lies 9 meV per atom above another structure of this formula, one built by analogy with a form of TbAl, in space group Pbcm.", "DFT often gives a metal weak moments that the real one lacks, so this one's may not be real."]}, "run_times": {"this_calculation": ["r²SCAN single point with force-theorem magnetic anisotropy, stopped by an error (4 atoms, 540 k-points, spin-polarised): 8 s on 16 vCPUs (AMD EPYC)."]}}